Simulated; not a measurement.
{"formula": "Sc4NiPd3", "space_group": "P4/mmm", "property": "Bader charges", "method": {"name": "r²SCAN, with Bader's analysis of the density", "program": "our DFT code", "known_error": "In our tests on over 100 crystals, our DFT code's and VASP's mean charges of an element differed by 0.01 e in the median, and by about 0.3 e at most, in perchlorates, where our DFT code's match a calculation with all the electrons."}, "notes": ["Sites are numbered by element in the order of the structure's list, and are given only where an element's atoms differ by 0.05 e or more.", "A Bader charge is not an oxidation state: in a salt it's usually smaller, and in an alloy it also counts how the atoms share the space.", "Our own script averages the atoms' charges, and gives any maximum of the density on a bond between two like atoms of a non-metal or metalloid to those atoms.", "Electrons between the atoms, as in an electride, count as an atom's unless the density has a maximum there."], "structure": {"cell": {"a": 3.254, "c": 13.073}, "sites": [["Sc", "2g", 0, 0, 0.1165], ["Sc", "2g", 0, 0, 0.3721], ["Ni", "1c", 0.5, 0.5, 0], ["Pd", "1d", 0.5, 0.5, 0.5], ["Pd", "2h", 0.5, 0.5, 0.2456]], "relaxed_in": "r²SCAN", "starting_structure": "a calculated one from the Alexandria database"}, "values": {"mean_charges_e": {"Sc": 1.57, "Ni": -1.54, "Pd": -1.58}, "charges_of_unlike_sites_e": {"Sc1": 1.54, "Sc2": 1.6}, "mean_basin_volumes_Å3": {"Sc": 10.9, "Ni": 21.4, "Pd": 24.5}}, "ground_state": {"method": "r²SCAN", "program": "our DFT code", "energy_above_hull_meV_per_atom": 4, "magnetic_order": "none"}, "run_times": {"this_property": ["Our DFT code, r²SCAN single point with Bader charges (8 atoms, 676 k-points): 29 s on 4 vCPUs (AMD EPYC)."]}}